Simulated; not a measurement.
{"formula": "KPb2Cl5", "space_group": "P2_1/c", "property": "the elastic constants, and the bulk, shear and Young's moduli", "method": {"name": "small strains, starting from the crystal as relaxed in optB88-vdW", "program": "VASP 6.6.1", "run_in": "optB88-vdW", "as_run": ["VASP strained the relaxed crystal, in optB88-vdW."], "in_general": "The cell is strained slightly along each independent direction, its atoms are relaxed, and the elastic constants are read from the stresses, in the ground state's own method and magnetic order. The moduli are Hill's means for a dense polycrystal at 0 K. They say how a perfect crystal gives at first, and nothing of when it yields or breaks. Our DFT code, VASP or ABINIT gives the forces and stresses, and our own scripts fit the constants to them. Outside our DFT code they also relax the atoms, and they correct VASP's stress for its cutoff."}, "notes": ["VASP strained the relaxed crystal, in optB88-vdW."], "structure": {"cell": {"a": 8.844, "b": 7.932, "c": 12.525, "beta": 90.03}, "sites": [["K", "4e", 0.0085, 0.0507, 0.3297], ["Pb", "4e", 0.2446, 0.5678, 0.4935], ["Pb", "4e", 0.5059, 0.0139, 0.3246], ["Cl", "4e", 0.0417, 0.1796, 0.0854], ["Cl", "4e", 0.2628, 0.6887, 0.7211], ["Cl", "4e", 0.2697, 0.1576, 0.8114], ["Cl", "4e", 0.2743, 0.5388, 0.9986], ["Cl", "4e", 0.4581, 0.167, 0.0985]], "relaxed_in": "optB88-vdW", "starting_structure": "a measured one from the Crystallography Open Database"}, "values": {"bulk_modulus_in_GPa": 28, "shear_modulus_in_GPa": 12, "Young's_modulus_in_GPa": 32}, "notes_on_the_results": {"notes": ["Elastic constants in GPa (atoms relaxed under strains of about 1%, x along a and y in the plane of a and b): C₁₁ = 46.1, C₁₂ = 22.2, C₁₃ = 22.7, C₂₂ = 39.4, C₂₃ = 17.5, C₃₃ = 39.6, C₄₄ = 13.0, C₅₅ = 13.0, C₆₆ = 16.4, C₁₅ = 0.8, C₂₅ = 0.0, C₃₅ = 0.0, C₄₆ = 0.1.", "A polycrystal, by Hill's mean: bulk modulus 27.5 GPa, shear modulus 12.4 GPa, Young's modulus 32.4 GPa, Poisson's ratio 0.30."]}, "run_times": {"this_calculation": ["The learned potential PET-OMat, finite-difference Hessian to precondition DFT's relaxation, 9 runs (32 atoms): 15 to 21 s each on 4 vCPUs (AMD EPYC), summing to 2.6 min.", "VASP, optB88-vdW relaxation in a fixed cell for the elastic constants, 9 runs (32 atoms, 24 k-points): from 12 min (3 steps) to 25 min (4 steps) on 32 vCPUs, summing to 2.5 h.", "Together these used 79 vCPU-hours."]}}